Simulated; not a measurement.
{"formula": "Ba8Au3", "space_group": "R-3", "property": "Bader charges", "method": {"name": "r²SCAN, with Bader's analysis of the density", "program": "our DFT code", "known_error": "In our tests on over 100 crystals, our DFT code's and VASP's mean charges of an element differed by 0.01 e in the median, and by about 0.3 e at most, in perchlorates, where our DFT code's match a calculation with all the electrons."}, "notes": ["Sites are numbered by element in the order of the structure's list, and are given only where an element's atoms differ by 0.05 e or more.", "A Bader charge is not an oxidation state: in a salt it's usually smaller, and in an alloy it also counts how the atoms share the space.", "Our own script averages the atoms' charges, and gives any maximum of the density on a bond between two like atoms of a non-metal or metalloid to those atoms.", "Electrons between the atoms, as in an electride, count as an atom's unless the density has a maximum there.", "The values leave out spin–orbit coupling."], "structure": {"cell": {"a": 11.525, "c": 14.072}, "sites": [["Ba", "6c", 0, 0, 0.1648], ["Ba", "18f", 0.053, 0.2829, 0.612], ["Au", "9d", 0.5, 0, 0.5]], "relaxed_in": "r²SCAN", "starting_structure": "a calculated one from the Alexandria database"}, "values": {"mean_charges_e": {"Ba": 0.77, "Au": -2.04}, "charges_of_unlike_sites_e": {"Ba1": 0.94, "Ba2": 0.71}, "mean_basin_volumes_Å3": {"Ba": 46.2, "Au": 56.6}}, "ground_state": {"method": "r²SCAN", "program": "our DFT code", "energy_above_hull_meV_per_atom": 41, "magnetic_order": "none"}, "run_times": {"this_property": ["Our DFT code, r²SCAN single point with Bader charges (11 atoms, 196 k-points): 15 s on 16 vCPUs (AMD EPYC)."]}}